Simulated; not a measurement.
{"formula": "BaSrFe4O8", "space_group": "Imm2", "property": "relaxed structure and formation energy", "method": {"name": "r²SCAN+U (U = 2.5 eV on Fe)", "program": "dft", "known_error": "On oxides and halides with a U in our tests, it missed measured formation enthalpies by 0.03 eV per atom and volumes by 1% on average. Its competing phases and elements may have used any of our builds. Put on one zero, their energies agreed within 0.13 meV per atom in nine of ten, but about one magnetic run in fifty ended in another state."}, "notes": ["A learned potential took the relaxation's first steps, and DFT finished it. No distortion of lower symmetry was looked for, except any that an order of spins or orbitals brings, so the crystal may be unstable against one.", "The hull is built from a list of measured and predicted phases of these elements, in the same method. Most of those were relaxed by a learned potential and then loosely by DFT, which in a few left the potential's cell as it was.", "The energies of the metals with a U, and of O₂, F₂ and Cl₂, each have a shift that is fitted to measured formation enthalpies.", "A label such as O1 counts that element's sites, in the structure's order.", "The formation energy is relative to bcc Ba, fcc Sr (ferromagnetic in r²SCAN, unlike the real metal; the moments lower that metal by about 8 meV per Sr atom), Fe's fitted energy and O₂'s fitted energy.", "Its gap is called direct or indirect in the zone of the magnetic cell, which is twice as large as the crystal's primitive cell and folds its bands.", "In our tests on oxides, the gap in r²SCAN with a U missed measured ones by 0.5 eV on average, and was about as often too wide as too narrow.", "r²SCAN+U can choose the wrong magnetic order, or give one to a crystal that really has none."], "structure": {"cell": {"a": 8.416, "b": 9.423, "c": 5.293}, "sites": [["Ba", "2a", 0, 0, 0], ["Sr", "2b", 0, 0.5, 0.4371], ["Fe", "8e", 0.211, 0.3331, 0.9635], ["O", "4c", 0.1977, 0, 0.588], ["O", "4d", 0, 0.3281, 0.0652], ["O", "8e", 0.215, 0.335, 0.6099]], "relaxed_in": "r²SCAN+U (U = 2.5 eV on Fe)", "before_relaxation": {"source": "a calculated one from the Open Quantum Materials Database", "space_group": "Imm2", "cell": {"a": 8.371, "b": 9.438, "c": 5.261}, "sites": [["Ba", "2a", 0, 0, 0], ["Sr", "2b", 0, 0.5, 0.4263], ["Fe", "8e", 0.2123, 0.3333, 0.9531], ["O", "4c", 0.1878, 0, 0.5715], ["O", "4d", 0, 0.3252, 0.0647], ["O", "8e", 0.2126, 0.3378, 0.5944]]}}, "values": {"formation_energy_eV_per_atom": -2.173, "energy_above_hull_meV_per_atom": 0, "band_gap_eV": 3.46, "gap_is_direct": false, "least_direct_gap_eV": 3.54, "density_g_per_cm3": 4.56, "volume_Å3_per_atom": 14.99, "magnetic_order": "antiferromagnetic", "kind_of_order_is_decided_in_this_method": true, "net_moment_μB_per_formula_unit": 0.0, "dimensions_of_bonding": 3, "is_polar": true, "nearest_neighbours_Å": {"Fe–O": 1.86, "Sr–O": 2.55, "Ba–O": 2.74}, "neighbours": {"Ba": "10 O (8 at 2.74 to 3.11 and 2 at 3.53 Å) [4 more O at 4.18 Å]", "Sr": "8 O (2 at 2.55, 4 at 2.56 and 2 at 3.14 Å) [2 more O at 3.70 Å]", "Fe": "4 O (1 at 1.86 and 3 at 1.87 Å) [FeO₄ tetrahedron, angles 100 to 115°]", "O1": "2 Fe at 1.87 Å (114° apart), 2 Ba at 2.74 and 3.53 Å and 1 Sr at 3.14 Å", "O2": "2 Fe at 1.86 Å (146° apart), 1 Sr at 2.55 Å and 1 Ba at 3.11 Å", "O3": "2 Fe at 1.87 Å (114° apart), 1 Sr at 2.56 Å and 1 Ba at 2.92 Å"}, "shortest_distances_of_other_pairs_Å": {"Fe–Fe": 3.14, "Sr–Fe": 3.45, "Ba–Fe": 3.61}, "lowest_mixture_of_other_formulas": [{"formula": "BaFe4O7", "space_group": "P6_3/m", "share_of_atoms": 0.429, "formation_energy_eV_per_atom": -1.986, "structure_is_from": "the Materials Project"}, {"formula": "Sr2Fe2O5", "space_group": "Ima2", "share_of_atoms": 0.321, "formation_energy_eV_per_atom": -2.415}, {"formula": "BaFe2O4", "space_group": "Cmc2_1", "share_of_atoms": 0.25, "formation_energy_eV_per_atom": -2.172, "structure_is_from": "the Materials Project"}], "energy_above_that_mixture_meV_per_atom": -3}, "measured": ["Measured on BaSrFe4O8 (P-31m): volume 14.88 Å³/atom (diffraction).", "Measured on BaSrFe4O8 (P-31m): volume 14.83 Å³/atom (diffraction)."], "notes_on_the_results": {"notes": ["Through its 10 O, Ba shares faces with 2 Sr, edges with 2 Ba and 8 Fe, and corners with 4 Sr and 4 Fe. Through its 8 O, Sr shares faces with 2 Ba, edges with 4 Fe, and corners with 4 Ba and 8 Fe. Through its 4 O, Fe shares edges with 2 Ba and 1 Sr, and corners with 1 Ba, 2 Sr and 4 Fe (Fe–O–Fe 114 to 146°).", "Another structure of this formula, a measured one (COD 2106662) in space group P-31m, lies 2 meV per atom below the crystal, which counts as a tie, and has nearly the same volume.", "Occupations of the d shells' natural orbitals, out of 1 for each spin, with U = 2.5 eV on Fe: Fe, majority 0.99 × 4, 0.98 and minority 0.24, 0.23, 0.22, 0.14, 0.13."]}, "run_times": {"relaxation_and_ground_state": ["The learned potential PET-OMat, first guess at the structure, which DFT may not use (14 atoms): 12 s on 4 vCPUs (AMD EPYC).", "r²SCAN+U single point, 14 runs: from 10 s (14 atoms, 45 k-points, light settings) to 25 s (28 atoms, 24 k-points, spin-polarised, light settings) on 4 vCPUs (AMD EPYC), summing to 4.2 min.", "r²SCAN+U single point, 3 runs (spin-polarised): from 11 s (14 atoms, 180 k-points) to 20 s (28 atoms, 90 k-points) on 16 vCPUs (AMD EPYC), summing to 47 s.", "r²SCAN+U relaxation, 2 runs (spin-polarised, 5 steps): 11 s (14 atoms, 45 k-points) and 18 s (28 atoms, 24 k-points) on 16 vCPUs (AMD EPYC).", "r²SCAN+U single point with band energies, 2 runs (28 atoms, 90 k-points, spin-polarised): 45 s (bands at 15 k-points) and 67 s (bands at 54 k-points) on 16 vCPUs (AMD EPYC).", "Together these used 68 vCPU-minutes."]}}